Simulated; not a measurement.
{"formula": "ErAuSn", "space_group": "F-43m", "property": "surface energy and band edges", "of": {"face": "(3 1 1)", "terminations": ["half a plane of Au, with Sn at 0.50 Å beneath it as cut", "half a plane of Au, with Er at 0.50 Å beneath it as cut"]}, "method": {"name": "r²SCAN on a slab, with HSE06 for the band edges that are marked so", "program": "our DFT code", "known_error": "In our tests on ten faces, ionisation energies were on average 0.4 eV off in HSE06 and 0.8 in r²SCAN, and up to 1.1 and 1.7 too low (MgO), and seven faces' affinities 0.3 and 0.4 eV off on average, and up to 0.9 and 1.2; the surface energy is untested."}, "notes": ["The band edges given are the crystal's own.", "The surface stress is rough: in our test on one face of a metal, it went from 0.8 to 1.9 N/m with the mesh and the thickness.", "The cut leaves half of one plane on each side, and a face that ends in a whole plane can have very different values.", "The cut breaks 13.7 Er–Sn (3.32 Å), 8.2 Au–Sn (2.87 Å) and 8.2 Er–Au (2.87 Å) bonds per nm², for the two new faces together.", "The slab's two sides differ, so its energy and stress are their means, and any pair of numbers is in the order of the terminations.", "The band edges leave out the 4f levels of Er, which may really lie in the gap and set the ionisation energy or the affinity.", "The slab is bare and stoichiometric. A learned potential (PET-OMat) chose its cut and starting positions, from which r²SCAN relaxed it, with its middle held. A reconstruction may have been missed.", "The remaining notes are on the crystal's structure and ground state.", "Er is calculated as trivalent, with its 4f electrons held in the core, so their moment and levels are left out. Its PAW file is pslibrary's, regenerated with an added f projector that was set by agreement with VASP.", "In an intermetallic compound, boride, carbide or silicide of a transition metal, the gap in r²SCAN can be too wide as well as too narrow.", "With spin–orbit coupling a gap in r²SCAN is usually too narrow, so it needn't be nearer the real one than the gap without.", "The ground state's values with spin–orbit coupling are our DFT code's without it, plus the changes that VASP finds in r²SCAN, since our DFT code can't add it with our PAW files that hold 4f electrons in the core."], "caution": "Some of these results are doubtful; see the notes after them.", "structure": {"cell": {"a": 6.639}, "sites": [["Er", "4a", 0, 0, 0], ["Au", "4c", 0.25, 0.25, 0.25], ["Sn", "4b", 0.5, 0.5, 0.5]], "relaxed_in": "r²SCAN", "starting_structure": "a measured one from the Crystallography Open Database", "slab": {"atoms": 66, "thickness_A": 22.0, "surface_cell": {"a": 4.69, "b": 15.57, "gamma": 90.0}}}, "values": {"mean_surface_energy_J_per_m2": 1.5, "ionisation_energy_eV": [4.06, 3.06], "electron_affinity_eV": [3.94, 2.95], "ionisation_energy_hse06_eV": [3.98, 3.1], "electron_affinity_hse06_eV": [3.79, 2.91], "work_function_eV": [4.11, 3.12], "mean_tensile_surface_stress_averaged_over_directions_N_per_m": 0.5, "outer_atoms_move_out_from_slab_middle_A": [{"Au": -0.24}, {"Au": -0.25}]}, "ground_state": {"method": "r²SCAN", "program": "our DFT code", "energy_above_hull_meV_per_atom": 0, "magnetic_order_without_4f_moments": "none"}, "notes_on_the_results": {"notes": ["The slab has no gap, because its faces have states of their own or charge passes between them. Moments or a larger reconstruction could open a gap and lower the energy.", "HSE06 was run on a mesh that is coarse for a slab with no gap, so its band edges are less sure.", "The values leave out spin–orbit coupling, which takes the crystal's gap from 0.12 to 0.00 eV, and can move both band edges. If it inverts the bands, the real face may have states that cross the gap.", "Another cut of this face, which the learned potential puts about as low or lower, wasn't calculated to the end or failed a check."]}, "run_times": {"this_property": ["The learned potential PET-OMat, first guess at the structure, which DFT may not use (3 atoms): 8 s on 4 vCPUs (AMD EPYC).", "The learned potential PET-OMat, screening and relaxations of candidate slabs, 4 runs (at most 128 atoms): from 27 s (1 face) to 1.7 min (8 faces) on 16 vCPUs (AMD EPYC), summing to 3.8 min.", "Our DFT code, r²SCAN single point, 13 runs: from 10 s (3 atoms, 324 k-points) to 94 s (3 atoms, 3,024 k-points) on 4 vCPUs (AMD EPYC), summing to 8.7 min.", "Our DFT code, r²SCAN single point, 14 runs: from 27 s (30 atoms, 25 k-points, cell with vacuum) to 7.8 min (66 atoms, 48 k-points, cell with vacuum) on 16 vCPUs (AMD EPYC), summing to 29 min.", "Our DFT code, r²SCAN relaxation in a fixed cell, 8 runs (cell with vacuum): from 31 s (30 atoms, 16 k-points, 5 steps) to 3.7 min (66 atoms, 24 k-points, 4 steps) on 16 vCPUs (AMD EPYC), summing to 11 min.", "Our DFT code, r²SCAN single point with band energies (42 atoms, 25 k-points, bands at 16 k-points, cell with vacuum): 44 s on 16 vCPUs (AMD EPYC).", "Our DFT code, r²SCAN single point with band energies (3 atoms, 6×6×6 k-mesh, bands at 1 k-point): 5 s on 4 vCPUs (AMD EPYC).", "Our DFT code, HSE06 single point, 3 runs: from 9 s (3 atoms, 6×6×6 k-mesh) to 21 min (21 atoms, 20 k-points, cell with vacuum) on 16 vCPUs (AMD EPYC), summing to 34 min.", "Our DFT code, HSE06 single point (48 atoms, 10 k-points, cell with vacuum): 76 min on 32 vCPUs (AMD EPYC).", "Together these used 62 vCPU-hours.", "These runs were for 6 cuts of its faces together."]}}